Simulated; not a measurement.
{"formula": "La2CoMnO6", "space_group": "C2/m", "property": "magnetic ground state among collinear orders", "method": {"name": "r²SCAN+U (U = 2.3 eV on Co and 1.7 eV on Mn)", "program": "dft", "known_error": "On oxides and halides with a U in our tests, it told rightly whether a magnet has a net moment or is an antiferromagnet in 158 of 184, missed measured ordered moments by 0.3 μB on average, and gave an order to 10 of 11 that really have none. Its competing phases and elements may have used any of our builds. Put on one zero, their energies agreed within 0.13 meV per atom in nine of ten, but about one magnetic run in fifty ended in another state."}, "notes": ["The moments are spins alone, and a site's is that within a sphere whose radius is about 0.4 of its atom's shortest bond.", "In our tests on oxides, the gap in r²SCAN with a U missed measured ones by 0.5 eV on average, and was about as often too wide as too narrow."], "caution": "Some of these results are doubtful; see the notes after them.", "structure": {"cell": {"a": 9.514, "b": 5.459, "c": 5.568, "beta": 125.38}, "sites": [["La", "4i", 0.2503, 0, 0.7454], ["Co", "2a", 0, 0, 0], ["Mn", "2d", 0, 0.5, 0.5], ["O", "4i", 0.2601, 0, 0.1859], ["O", "8j", 0.0406, 0.2567, 0.3008]], "relaxed_in": "r²SCAN+U (U = 2.3 eV on Co and 1.7 eV on Mn)", "starting_structure": "a calculated one from the Alexandria database"}, "values": {"magnetic_order": "ferromagnetic", "kind_of_order_is_decided_in_this_method": true, "net_moment_μB_per_formula_unit": 6.0, "magnetisation_T": 0.59, "site_moments_μB": {"Co": 2.51, "Mn": 2.76}, "list_of_orders": [{"order": "parallel spins", "energy_meV_per_magnetic_atom": 0}, {"order": "spins opposed in none of the Co–Mn pairs at 3.88 Å, 1/4 at 3.90 Å and half of the Co–Co pairs at 5.46 Å", "energy_meV_per_magnetic_atom": 14.0}, {"order": "spins opposed in none of the Co–Mn pairs at 3.88 Å, half at 3.90 Å and all of the Co–Co pairs at 5.46 Å", "energy_meV_per_magnetic_atom": 32}, {"order": "Co opposed to Mn (spins opposed in all of the Co–Mn pairs at 3.88 Å, all at 3.90 Å and none of the Co–Co pairs at 5.46 Å)", "energy_meV_per_magnetic_atom": 105}]}, "measured": ["Measured on La2MnCoO6 (P21/c): saturation moment per atom 0.568 μB (powder, 5 K, vibrating-sample magnetometry at 5 T)."], "ground_state": {"method": "r²SCAN+U", "program": "dft", "energy_above_hull_meV_per_atom": 0}, "notes_on_the_results": {"notes": ["By their coarse meshes of k-points, the list's energies can be several meV off.", "The pairs that O bridges at over 140° are Co–O–Mn at 3.88 Å (156°) and 3.90 Å (162°).", "This is the lowest state found from 11 collinear starts. The list's distances and energies, per Co or Mn atom, are from rougher runs with fewer k-points, on the structure relaxed from parallel spins. With the two compared states relaxed and with the full k-points, the best other state lies 6.0 meV per Co or Mn atom higher. The best other state turns over less often than the simplest orders do, as with two layers up and two down, or unevenly, as with one spin in four. Against parallel spins, the lowest of the simplest lies at +17.7 meV per Co or Mn atom with the full k-points. The list leaves out further states, from +39 up.", "The best other state, which lay at +14.0 meV per Co or Mn atom in the rougher runs, has relaxed into a structure that differs from the ground state's by a strain of up to 1.4% and shifts of up to 0.45 Å. A start with parallel spins that is relaxed from there reaches no clearly lower form.", "The electrons with a U may settle in several states, and this is the lowest that a search found in this cell."]}}